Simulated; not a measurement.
{"material": "Ir(111) on MgSiN₂(100) (β-NaFeO₂ structure)", "family": "metal films on covalent crystals", "design": {"metal": "Ir(111)", "substrate": "MgSiN2(100)"}, "interface": "Ir(111) on MgSiN₂(100) (β-NaFeO₂ structure)", "metal_structure": "fcc", "model": "A clean film on a clean face, at 0 K. It is strained to a common cell with at least six of its atoms to a layer, and never to a smaller one or a multiple of that, even where the two lattices match, so it usually meets the face at many different sites. The work of adhesion is the work to part them, or twice the metal's surface energy if that is less. The contact angle follows from it by the Young–Dupré equation.", "method": "r²SCAN+rVV10 with PAW at 450 eV, in the DFT code. The learned potential PET-MAD searched for the face's reconstruction and the film's placing, and DFT relaxed the lowest that it found, with the ceramic's lower half held and the film's outer layers rigid. There is no dipole correction. Each material's crystal and surface energy, and an insulator's band edges, were calculated once beforehand, and aren't among this design's timed runs.", "check_against_measurements": {"summary": "This method failed its check. The work of adhesion was compared with published wetting, mostly read at second hand. Nearly all is of liquid drops, whose works were divided by 0.78, the median ratio of the liquids' measured tensions to the calculated surface energies. On 27 pairs, changes were 0.65 J/m² off, where 0.45 was allowed and predicting none gives 0.61, and the values were 0.7 J/m² too high on average, perhaps because the measured faces were oxidised. Changes of metal on one crystal were 0.44 off, against 0.70, and changes of crystal 0.92, against 0.36. The angle was not scored, and the height and the barrier are unchecked. Only six of the listed crystals were compared, and no film of Sb, Bi or a compound.", "properties": {}}, "work_of_adhesion_J_per_m2": 2.58, "work_to_part_J_per_m2": 2.58, "work_to_part_before_sides_relax_J_per_m2": 3.62, "work_to_part_by_PET_MAD_J_per_m2": 1.93, "given_back_as_sides_relax_J_per_m2": {"film": 0.2, "ceramic": 0.83}, "contact_angle_degrees": 96, "metal_surface_energy_J_per_m2": 2.91, "ceramic_surface_energy_mean_of_both_faces_J_per_m2": 2.28, "first_layer_above_highest_ceramic_atom_angstrom": 2.12, "first_layer_to_nearest_ceramic_atom": {"Ir–N": {"least_angstrom": 2.1, "mean_angstrom": 2.76, "film_atoms": 10, "film_atoms_near_the_least": 4, "near_means_within_angstrom": 0.35}, "Ir–Mg": {"least_angstrom": 2.57, "mean_angstrom": 3.1, "film_atoms": 10, "film_atoms_near_the_least": 3, "near_means_within_angstrom": 0.35}, "Ir–Si": {"least_angstrom": 2.34, "mean_angstrom": 3.06, "film_atoms": 10, "film_atoms_near_the_least": 3, "near_means_within_angstrom": 0.35}}, "in_the_top_angstrom_of_a_cell_of_the_bare_face": "3 N, 2 Mg and 2 Si", "area_angstrom2": 64.2, "film_principal_strains": [0.0602, -0.0493], "angle_as_laid_between_film_shortest_in_plane_bond_and_face_shortest_repeat_degrees": 27.4, "k_mesh": [5, 2, 1], "electron_barrier_with_HSE06_edges_eV": 3.52, "ceramic_HSE06_gap_on_its_mesh_eV": 5.58, "barrier_range_over_the_middle_atoms_eV": 0.66, "barrier_definition": "The bulk's HSE06 conduction edge, lined up on the electrostatic potential at the slab's middle atoms, less the slab's r²SCAN+rVV10 Fermi level. The range is the span of those atoms' line-ups. That span is between single sites of a thin, relaxed slab, and isn't the mean's error. In 173 test designs the innermost atoms alone moved the mean by at most about 0.25 eV.", "bulk_HSE06_and_r2SCAN_edges_seconds_on_16_CPUs": 57, "crystals": ["MgSiN₂ is indexed in Pna21, with a = 5.263 Å, b = 6.444 Å, c = 4.979 Å, as DFT relaxed it. It started from the Materials Project's entry mp-3677, which PET-MAD relaxed first."], "structure_relaxed_by_PET_MAD": {"cell_angstrom": [[0.0, 4.979, 0.0], [-12.888, 0.0, 0.0], [0.0, 0.0, 28.701]], "elements": ["N", "N", "Mg", "Mg", "Si", "Si", "N", "N", "N", "N", "Si", "Si", "Mg", "Mg", "N", "N", "N", "N", "Mg", "Mg", "Si", "Si", "N", "N", "N", "N", "Si", "Si", "Mg", "Mg", "N", "N", "N", "N", "Mg", "Mg", "Si", "Si", "N", "N", "N", "N", "Si", "Si", "Mg", "Mg", "N", "N", "N", "N", "Mg", "Mg", "Si", "Si", "N", "N", "N", "N", "Si", "Si", "Mg", "Mg", "N", "N", "Ir", "Ir", "Ir", "Ir", "Ir", "Ir", "Ir", "Ir", "Ir", "Ir", "Ir", "Ir", "Ir", "Ir", "Ir", "Ir", "Ir", "Ir", "Ir", "Ir", "Ir", "Ir", "Ir", "Ir", "Ir", "Ir", "Ir", "Ir", "Ir", "Ir", "Ir", "Ir", "Ir", "Ir", "Ir", "Ir", "Ir", "Ir", "Ir", "Ir"], "positions_angstrom": [[-5.499, 4.513, 5.5], [-11.943, 4.513, 5.5], [-5.625, 2.503, 5.537], [-12.069, 2.503, 5.537], [-2.481, 2.601, 6.056], [-8.925, 2.601, 6.056], [-2.608, 4.218, 5.852], [-9.052, 4.218, 5.852], [-3.867, 1.714, 6.28], [-10.311, 1.714, 6.28], [-4.124, 4.934, 6.349], [-10.567, 4.934, 6.349], [-0.771, 4.92, 6.391], [-7.215, 4.92, 6.391], [-0.985, 2.024, 6.592], [-7.428, 2.024, 6.592], [-4.21, 4.555, 8.116], [-10.654, 4.555, 8.116], [-4.063, 2.438, 8.281], [-10.506, 2.438, 8.281], [-0.795, 2.505, 8.318], [-7.239, 2.505, 8.318], [-0.62, 4.223, 8.411], [-7.064, 4.223, 8.411], [-5.841, 1.727, 8.925], [-12.285, 1.727, 8.925], [-5.635, 0.001, 9.025], [-12.079, 0.001, 9.025], [-2.43, 4.919, 9.099], [-8.874, 4.919, 9.099], [-2.22, 2.043, 9.228], [-8.664, 2.043, 9.228], [-5.458, 4.534, 10.706], [-11.89, 4.542, 10.719], [-5.661, 2.443, 10.846], [-12.096, 2.43, 10.886], [-2.421, 2.486, 10.928], [-8.854, 2.488, 10.965], [-2.615, 4.212, 11.028], [-9.046, 4.22, 11.072], [-3.858, 1.73, 11.523], [-10.28, 1.736, 11.62], [-4.044, 0.005, 11.622], [-10.489, 0.002, 11.677], [-0.805, 4.907, 11.711], [-7.217, 4.912, 11.739], [-1.012, 2.026, 11.878], [-7.408, 2.045, 11.896], [-4.26, 4.513, 13.286], [-10.732, 4.529, 13.36], [-4.078, 2.453, 13.483], [-10.522, 2.414, 13.677], [-0.928, 2.462, 13.593], [-7.228, 2.466, 13.608], [-0.688, 4.181, 13.633], [-7.006, 4.194, 13.686], [-5.793, 1.701, 14.284], [-12.436, 1.675, 14.331], [-5.578, -0.033, 14.337], [-12.167, -0.064, 14.308], [-2.509, -0.066, 14.283], [-8.856, -0.072, 14.294], [-2.377, 1.997, 14.399], [-8.631, 1.985, 14.465], [-13.077, 6.774, 16.486], [-11.857, 4.326, 16.565], [-15.678, 6.932, 16.452], [-14.431, 4.396, 16.722], [-18.35, 6.878, 16.468], [-17.052, 4.344, 16.495], [-20.976, 6.839, 16.504], [-19.657, 4.359, 16.58], [-23.477, 6.926, 16.787], [-22.216, 4.375, 16.799], [-13.158, 3.423, 18.834], [-11.886, 5.914, 18.842], [-15.749, 3.471, 18.788], [-14.454, 6.044, 18.763], [-18.323, 3.488, 18.776], [-17.028, 5.973, 18.72], [-20.891, 3.401, 18.835], [-19.609, 5.967, 18.759], [-23.485, 3.503, 18.909], [-22.179, 5.985, 18.866], [-13.164, 5.087, 20.987], [-11.875, 2.598, 20.987], [-15.741, 5.087, 20.987], [-14.452, 2.598, 20.987], [-18.319, 5.087, 20.987], [-17.03, 2.598, 20.987], [-20.896, 5.087, 20.987], [-19.608, 2.598, 20.987], [-23.474, 5.087, 20.987], [-22.185, 2.598, 20.987], [-13.164, 6.747, 23.201], [-11.875, 4.257, 23.201], [-15.741, 6.747, 23.201], [-14.452, 4.257, 23.201], [-18.319, 6.747, 23.201], [-17.03, 4.257, 23.201], [-20.896, 6.747, 23.201], [-19.608, 4.257, 23.201], [-23.474, 6.747, 23.201], [-22.185, 4.257, 23.201]]}, "structure_relaxed_by_DFT": {"cell_angstrom": [[0.0, 4.979, 0.0], [-12.888, 0.0, 0.0], [0.0, 0.0, 28.701]], "elements": ["N", "N", "Mg", "Mg", "Si", "Si", "N", "N", "N", "N", "Si", "Si", "Mg", "Mg", "N", "N", "N", "N", "Mg", "Mg", "Si", "Si", "N", "N", "N", "N", "Si", "Si", "Mg", "Mg", "N", "N", "N", "N", "Mg", "Mg", "Si", "Si", "N", "N", "N", "N", "Si", "Si", "Mg", "Mg", "N", "N", "N", "N", "Mg", "Mg", "Si", "Si", "N", "N", "N", "N", "Si", "Si", "Mg", "Mg", "N", "N", "Ir", "Ir", "Ir", "Ir", "Ir", "Ir", "Ir", "Ir", "Ir", "Ir", "Ir", "Ir", "Ir", "Ir", "Ir", "Ir", "Ir", "Ir", "Ir", "Ir", "Ir", "Ir", "Ir", "Ir", "Ir", "Ir", "Ir", "Ir", "Ir", "Ir", "Ir", "Ir", "Ir", "Ir", "Ir", "Ir", "Ir", "Ir", "Ir", "Ir"], "positions_angstrom": [[-5.499, 4.513, 5.5], [-11.943, 4.513, 5.5], [-5.625, 2.503, 5.537], [-12.069, 2.503, 5.537], [-2.481, 2.601, 6.056], [-8.925, 2.601, 6.056], [-2.608, 4.218, 5.852], [-9.052, 4.218, 5.852], [-3.867, 1.714, 6.28], [-10.311, 1.714, 6.28], [-4.124, 4.934, 6.349], [-10.567, 4.934, 6.349], [-0.771, 4.92, 6.391], [-7.215, 4.92, 6.391], [-0.985, 2.024, 6.592], [-7.428, 2.024, 6.592], [-4.21, 4.555, 8.116], [-10.654, 4.555, 8.116], [-4.063, 2.438, 8.281], [-10.506, 2.438, 8.281], [-0.795, 2.505, 8.318], [-7.239, 2.505, 8.318], [-0.62, 4.223, 8.411], [-7.064, 4.223, 8.411], [-5.841, 1.727, 8.925], [-12.285, 1.727, 8.925], [-5.635, 0.001, 9.025], [-12.079, 0.001, 9.025], [-2.43, 4.919, 9.099], [-8.874, 4.919, 9.099], [-2.22, 2.043, 9.228], [-8.664, 2.043, 9.228], [-5.454, 4.53, 10.706], [-11.884, 4.535, 10.717], [-5.65, 2.445, 10.835], [-12.088, 2.432, 10.875], [-2.414, 2.487, 10.918], [-8.847, 2.488, 10.955], [-2.608, 4.214, 11.021], [-9.036, 4.222, 11.072], [-3.851, 1.732, 11.523], [-10.272, 1.735, 11.613], [-4.037, 0.005, 11.611], [-10.484, -0.002, 11.668], [-0.798, 4.91, 11.699], [-7.207, 4.915, 11.74], [-1.003, 2.02, 11.866], [-7.396, 2.045, 11.884], [-4.25, 4.508, 13.268], [-10.726, 4.516, 13.341], [-4.07, 2.455, 13.476], [-10.512, 2.408, 13.651], [-0.917, 2.462, 13.572], [-7.213, 2.463, 13.59], [-0.676, 4.178, 13.609], [-6.992, 4.189, 13.695], [-5.779, 1.696, 14.274], [-12.429, 1.664, 14.32], [-5.549, -0.04, 14.333], [-12.152, -0.08, 14.3], [-2.499, -0.06, 14.261], [-8.864, -0.079, 14.269], [-2.367, 1.997, 14.377], [-8.617, 1.966, 14.434], [-13.082, 6.743, 16.45], [-11.88, 4.328, 16.558], [-15.671, 6.962, 16.436], [-14.462, 4.425, 16.673], [-18.37, 6.896, 16.44], [-17.074, 4.313, 16.468], [-20.992, 6.814, 16.473], [-19.669, 4.383, 16.562], [-23.488, 6.958, 16.724], [-22.227, 4.358, 16.734], [-13.179, 3.436, 18.769], [-11.895, 5.944, 18.784], [-15.762, 3.483, 18.736], [-14.471, 6.061, 18.702], [-18.336, 3.51, 18.72], [-17.035, 5.974, 18.656], [-20.905, 3.42, 18.773], [-19.613, 6.013, 18.694], [-23.5, 3.493, 18.849], [-22.19, 5.993, 18.794], [-13.174, 5.08, 20.924], [-11.886, 2.59, 20.924], [-15.752, 5.08, 20.924], [-14.463, 2.59, 20.924], [-18.33, 5.08, 20.924], [-17.041, 2.59, 20.924], [-20.907, 5.08, 20.924], [-19.618, 2.59, 20.924], [-23.485, 5.08, 20.924], [-22.196, 2.59, 20.924], [-13.174, 6.739, 23.137], [-11.886, 4.25, 23.137], [-15.752, 6.739, 23.137], [-14.463, 4.25, 23.137], [-18.33, 6.739, 23.137], [-17.041, 4.25, 23.137], [-20.907, 6.739, 23.137], [-19.618, 4.25, 23.137], [-23.485, 6.739, 23.137], [-22.196, 4.25, 23.137]]}, "run_times": ["search of a film's placings with PET-MAD (104 atoms): 59 s on 16 vCPUs (Intel Xeon).", "r²SCAN+rVV10 relaxation of a slab, 5 runs (40 to 104 atoms): 37 to 205 s each on 16 vCPUs (AMD EPYC, Intel Xeon).", "r²SCAN+rVV10 levels of a slab (104 atoms): 59 s on 16 vCPUs (Intel Xeon)."]}